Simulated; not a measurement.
{"formula": "Y2Cr4Ga3N3", "space_group": "C2/c", "property": "orbital make-up of the electronic states", "method": {"name": "r²SCAN, with Löwdin's projections of the states", "program": "our DFT code", "known_error": "In our tests on 61 crystals, our DFT code and VASP agreed within 0.05 eV on a centre and 1 point on a share nine times in ten, but another choice of orbitals often changes a share by 10 to 60% of itself, and typically moves a centre by 0.1 eV, or by 0.3 for an early metal's d and 0.7 for a metal's p."}, "notes": ["Our DFT code projects the states on free atoms' orbitals, made orthogonal by Löwdin's method, and our own script averages over energy, so counts and shares are approximate.", "A shell's centre is the mean energy of the middle 80% of its filled states, over all its element's atoms, and its marks are the means around their 10% and 90% points. Its count includes its share of the bonds, so a formally empty shell has one too.", "What a shell has below the lowest energy that is counted, as in the 2s bands of N, O and F, is left out, so its count can be short.", "Energies are from the valence-band top, and states are counted down to −12 eV, or −17 for Ga 4s. A shell may have gaps between its marks, so its centre is a mean and needn't be a level. Weight in a distant band can pull a mark far out, and the centre too.", "The shares of the highest filled and the lowest empty state are means over any states that are degenerate with them. Those within 0.3 eV can differ, since a flatter band nearby can outweigh that state.", "The rest of the states lies in shells that aren't named, such as most elements' outer s, or in no orbital, as between the atoms. Most metals' empty p shells aren't projected on, so their neighbours' counts and shares take in part of that weight.", "The d shell of Y is wide enough to take in part of the neighbours' states, so its weight in the filled states can be too high.", "The remaining notes are on the crystal's structure and ground state.", "r²SCAN can choose the wrong magnetic order, or give one to a crystal that really has none."], "caution": "The crystal's structure or ground state is in some doubt; see the notes after the results.", "values": {"filled_shells": {"Y 4d": {"electrons_per_atom": 1.9, "centre_eV": -3.08, "lower_mark_eV": -6.4, "upper_mark_eV": -0.5}, "Cr 3d": {"electrons_per_atom": 4.7, "centre_eV": -2.28, "lower_mark_eV": -5.0, "upper_mark_eV": -0.5}, "Ga 4s": {"electrons_per_atom": 1.0, "centre_eV": -7.07, "lower_mark_eV": -9.8, "upper_mark_eV": -3.3}, "Ga 4p": {"electrons_per_atom": 2.4, "centre_eV": -3.26, "lower_mark_eV": -7.7, "upper_mark_eV": -0.8}, "N 2p": {"electrons_per_atom": 4.2, "centre_eV": -4.4, "lower_mark_eV": -5.8, "upper_mark_eV": -1.5}}, "shares_within_0.3_eV_of_the_valence_band_top_percent": {"Cr 3d": 56, "N 2p": 13, "Ga 4p": 13, "Y 4d": 13, "Ga 4s": 1, "the rest": 4}, "shares_within_0.3_eV_of_the_conduction_band_bottom_percent": {"Cr 3d": 60, "Y 4d": 14, "Ga 4p": 11, "Ga 4s": 7, "N 2p": 3, "the rest": 5}, "shares_of_the_highest_filled_state_percent": {"Cr 3d": 53, "N 2p": 15, "Y 4d": 14, "Ga 4p": 13, "the rest": 4}, "shares_of_the_lowest_empty_state_percent": {"Cr 3d": 69, "Ga 4s": 11, "Y 4d": 9, "N 2p": 3, "Ga 4p": 3, "the rest": 3}}, "structure": {"cell": {"a": 9.279, "b": 5.312, "c": 13.681, "beta": 103.35}, "sites": [["Y", "8f", 0.0449, 0.0829, 0.8887], ["Cr", "8f", 0.1119, 0.4131, 0.0843], ["Cr", "8f", 0.2236, 0.4169, 0.4157], ["Ga", "4e", 0, 0.4347, 0.25], ["Ga", "8f", 0.2403, 0.1548, 0.2502], ["N", "4c", 0.25, 0.25, 0], ["N", "8f", 0.0881, 0.2644, 0.4999]], "relaxed_in": "r²SCAN", "starting_structure": "a calculated one from the Open Quantum Materials Database"}, "ground_state": {"method": "r²SCAN", "program": "our DFT code", "energy_above_hull_meV_per_atom": 46, "magnetic_order": "antiferromagnetic"}, "notes_on_the_results": {"notes": ["The remaining notes are on the crystal's structure and ground state.", "Without a U, the gap in r²SCAN of a compound with moments on an open d shell can be several times too narrow."]}, "run_times": {"this_property": ["Our DFT code, r²SCAN single point with density of states (24 atoms, 7×7×7 k-mesh, 12×12×12 k-mesh for the density of states, spin-polarised): 25 min on 16 vCPUs (Intel Xeon)."]}}